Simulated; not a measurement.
{"formula": "K3YAs2O6", "space_group": "P-3m1", "property": "refractive index and optical absorption", "method": {"name": "r²SCAN by independent particles, moved to HSE06's gap, without excitons, local fields, phonons or spin–orbit coupling", "program": "dft", "known_error": "In our tests on 54 crystals with direct gaps over 1.2 eV, it missed the refractive index measured below the gap by 3% on average, while Abbe numbers were about a quarter too high, and absorption near the edge was often only half the measured."}, "notes": ["The remaining notes are on the crystal's structure and ground state.", "The gap in r²SCAN is typically 20 to 30% too narrow, by our tests."], "values": {"refractive_index_at_long_wavelengths": 1.77, "electronic_permittivity": 3.14, "refractive_index_at_589_nm": 1.81, "refractive_index_at_589_nm_by_polarisation": {"across c": 1.83, "along c": 1.75}, "birefringence_at_long_wavelengths": 0.067, "birefringence_at_589_nm": 0.075, "abbe_number": 32, "onset_of_direct_absorption_at_1_per_μm_eV": 5.11, "onset_above_band_gap_eV": 0.37, "onset_of_direct_absorption_at_10_per_μm_eV": 5.28, "direct_absorption_at_589_nm_per_μm": 0, "efficiency_of_an_ideal_solar_cell_0.5_μm_thick_by_direct_absorption_percent": 0.0}, "structure": {"cell": {"a": 5.848, "c": 7.011}, "sites": [["K", "1a", 0, 0, 0], ["K", "2d", "1/3", "2/3", 0.336], ["Y", "1b", 0, 0, 0.5], ["As", "2d", "1/3", "2/3", 0.8049], ["O", "6i", 0.1789, 0.8211, 0.69]], "relaxed_in": "r²SCAN", "starting_structure": "a guess, made by putting other elements into another crystal's structure, and relaxing or resizing it with learned potentials"}, "ground_state": {"method": "r²SCAN", "program": "dft", "energy_above_hull_meV_per_atom": 0, "magnetic_order": "none"}, "notes_on_the_results": {"notes": ["Every transition is moved up by 0.81 eV, which makes the least direct gap 5.11 eV, as in HSE06. The band gap in HSE06 is 4.74 eV, and without phonons nothing is absorbed between the two.", "The transition across r²SCAN's least direct gap, at Γ, is allowed: its Kane energy 2|p|²/m is 2.58 eV, as a mean over polarisations (3.9 across c and 0.00 along c). That is summed over the 2 transitions within about 0.03 eV of the lowest.", "Some polarisation reaches 1 per μm at 5.11 eV, and at 5.28 eV all of them do, a spread of 0.17 eV. By axis, it is first reached at 5.11 eV across c and 5.28 eV along c.", "Up to 12 eV, the mean ε₂, smoothed by 0.1 eV, has peaks of 3.1 at 5.5 eV, 2.6 at 6.3 eV, 3.5 at 8.3 eV and 3.3 at 9.6 eV.", "The onsets share the error of HSE06's gap. In our tests on crystals other than halides to which it gave 4 to 6 eV, HSE06 missed 14 measured band gaps by 0.4 eV on average, nearly always too narrow, and 28 edges of absorption by as much, either way."]}, "run_times": {"this_property": ["HSE06 single point with band energies (12 atoms, 36 k-points, bands at 4 k-points): 20 s on 16 vCPUs (Intel Xeon).", "r²SCAN single point with independent-particle optics (12 atoms, 100 k-points, 99 bands, k·p interpolation between the k-points): 21 s on 4 vCPUs (AMD EPYC).", "r²SCAN single point with independent-particle optics (12 atoms, 100 k-points, 1 k-point for the optics, 29 empty bands): 19 s on 4 vCPUs (Intel Xeon).", "Together these used 8.0 vCPU-minutes."]}}